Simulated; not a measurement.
{"formula": "RbAuBr3", "space_group": "C2/m", "property": "dielectric response", "method": {"name": "r²SCAN perturbation theory for the field, and r²SCAN+rVV10 finite displacements for the vibrations, at 0 K", "program": "dft", "known_error": "In our tests against measurements, in r²SCAN, electronic permittivities over 5, in transition metals' compounds, were typically 16% too high (12 crystals), and static ones under 20 in those compounds were 13% off (10, mostly measured at room temperature)."}, "notes": ["In our tests on crystals that have gaps under 1.5 eV and no Pb or Bi, the electronic permittivity was up to 40% off.", "The indices and the reflectance, at normal incidence, hold well below the gap and above the vibrations, and the polarisability is by Clausius and Mossotti's relation. A single permittivity is a mean over directions, and the single index and the reflectance follow from the mean electronic permittivity. The principal indices are listed lowest first, and the birefringence is their spread.", "Tensors have x along a and y in the plane of a and b, and a Born tensor is that of the atom at its site's listed position, with a row for each direction of the field. An element's sites are numbered in the structure's order.", "The listed frequencies are harmonic, at Γ and transverse, with each degenerate set given once. Stability away from Γ wasn't calculated.", "The values leave out spin–orbit coupling."], "caution": "Some of these results are doubtful; see the notes after them.", "values": {"static_permittivity": 14.8, "electronic_permittivity": 9.9, "ionic_permittivity": 4.89, "refractive_index": 3.15, "principal_refractive_indices": [1.957, 3.281, 3.886], "birefringence": 1.929, "reflectance_below_the_gap": 0.268, "electronic_polarisability_Å3_per_formula_unit": 28.9, "static_permittivity_tensor": [[10.6, 0, -6.3], [0, 17.1, 0], [-6.3, 0, 16.6]], "electronic_permittivity_tensor": [[6.79, 0, -4.96], [0, 10.8, 0], [-4.96, 0, 12.1]], "born_charges_e": [{"site": "Rb", "mean": 1.28, "tensor": [[1.35, 0, 0], [0, 1.34, 0], [-0.06, 0, 1.14]]}, {"site": "Au1", "mean": 1.83, "tensor": [[1.84, 0, -0.16], [0, 2.7, 0], [-1.75, 0, 0.94]]}, {"site": "Au2", "mean": -0.54, "tensor": [[1.59, 0, 1.93], [0, -1.21, 0], [0.58, 0, -2.01]]}, {"site": "Br1", "mean": -1.16, "tensor": [[-1.49, 0, 0.02], [0, -0.93, 0], [-0.23, 0, -1.06]]}, {"site": "Br2", "mean": -0.38, "tensor": [[-0.79, -0.35, -0.45], [-0.83, -0.58, -0.26], [0.44, 0.53, 0.23]]}], "infrared_active_frequencies_cm-1": [45, 46, 54, 57, 59, 63, 65, 75, 89, 91, 106, 114, 226, 229, 237], "permittivity_that_each_adds": [1.6, 0.75, 0.0, 0.55, 0.72, 0.31, 0.08, 0.11, 0.37, 0.17, 0.05, 0.02, 0.05, 0.04, 0.06], "other_optical_frequencies_cm-1": [32, 38, 42, 45, 49, 52, 67, 82, 104, 147, 170, 202], "highest_polar_longitudinal_frequency_cm-1": 243}, "structure": {"cell": {"a": 12.751, "b": 7.342, "c": 8.022, "beta": 120.32}, "sites": [["Rb", "4i", 0.2656, 0, 0.7676], ["Au", "2a", 0, 0, 0], ["Au", "2d", 0, 0.5, 0.5], ["Br", "4i", 0.279, 0, 0.3467], ["Br", "8j", 0.0308, 0.2382, 0.8082]], "relaxed_in": "r²SCAN+rVV10", "starting_structure": "a measured one from the Crystallography Open Database"}, "ground_state": {"method": "r²SCAN+rVV10", "program": "dft", "energy_above_hull_meV_per_atom": 0, "magnetic_order": "none"}, "notes_on_the_results": {"notes": ["The least direct gap is only 0.51 eV in r²SCAN+rVV10, whose gaps are usually too narrow, so the electronic permittivity and the figures that grow with it may be too large. In our tests r²SCAN's ε∞ was 7% above measurement in GaAs, but 29% in Cu₂O, whose band edge has d states.", "Of the 4.89 that the ions add to the mean permittivity, 1.60 comes from the vibration at 45 cm⁻¹ (kinetic energy 54% Rb, 34% Au and 12% Br), 0.75 from that at 46 cm⁻¹ (66% Rb, 20% Au and 14% Br) and 0.72 from that at 59 cm⁻¹ (53% Au and 42% Br). The polar vibrations' mean frequency, weighted by what each adds and taken over inverse squares, is 54 cm⁻¹.", "The lowest optical vibration's kinetic energy is 98% Br, and the highest one's 60% Br and 40% Au.", "The structure's symmetry forbids piezoelectricity.", "The remaining notes are on the crystal's structure and ground state.", "In r²SCAN+rVV10, a gap as narrow as this crystal's is often half the real one, or less."]}, "run_times": {"this_property": ["r²SCAN+rVV10 finite-difference Γ-point phonons with their ground state (10 atoms, 120 k-points): 92 s on 16 vCPUs (AMD EPYC).", "r²SCAN DFPT permittivity and Born charges with their ground state (10 atoms, 120 k-points, 972-point k-mesh for the density and further k-points of its own for the field's response): 2.2 min on 16 vCPUs (AMD EPYC).", "Together these used 59 vCPU-minutes."]}}